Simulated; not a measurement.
{"formula": "Li2ZnGa", "space_group": "F-43m", "property": "plasma frequency and Fermi velocity", "method": {"name": "r²SCAN", "program": "The DFT code and BoltzTraP2 26.3.1", "known_error": "In our tests on 28 metals, its plasma frequencies missed the measured ones by 13% in the median and were mostly too high, most of all in the magnets Fe and FeSn, at 1.7 and 2.6 times the measured."}, "notes": ["BoltzTraP2 interpolated the bands from 120 irreducible k-points. The sums over the Fermi surface are at 300 K, without spin–orbit coupling. The plasma frequency is Drude's, unscreened. All electrons are taken to have one mean free path λ, which isn't calculated. Correlations that make electrons heavier are left out."], "structure": {"cell": {"a": 6.107}, "sites": [["Li", "4a", 0, 0, 0], ["Li", "4c", 0.25, 0.25, 0.25], ["Zn", "4b", 0.5, 0.5, 0.5], ["Ga", "4d", 0.75, 0.75, 0.75]], "relaxed_in": "r²SCAN", "starting_structure": "a calculated one, made by putting other elements into a structure from the Materials Project or the Crystallography Open Database and relaxing it with the learned potential PET-OMat"}, "values": {"plasma_frequency_eV": 7.46, "rms_fermi_velocity_1e5_m_per_s": 11.6, "resistivity_times_mean_free_path_1e-16_ohm_m2": 10.4}, "ground_state": {"method": "r²SCAN", "program": "dft", "energy_above_hull_meV_per_atom": 0, "magnetic_order": "none"}, "notes_on_the_results": {"notes": ["On their own k-mesh, these sums have 0.23 states per eV and atom at the Fermi level."]}, "run_times": {"this_property": ["r²SCAN single point with band energies, 3 runs (4 atoms, 9×9×9 k-mesh): from 4 s (bands at 120 k-points) to 13 s (bands at 320 k-points) on 4 vCPUs, summing to 23 s.", "BoltzTraP2, band interpolation and Boltzmann transport, 2 runs (4 atoms, 3 bands): 6 s (56 irreducible k-points) and 6 s (120 irreducible k-points) on 4 vCPUs (AMD EPYC).", "Together these used 2.3 vCPU-minutes."]}}